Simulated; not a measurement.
{"formula": "Fe2AgAl3", "space_group": "P4/mmm", "property": "relaxed structure and formation energy", "method": {"name": "r²SCAN", "program": "dft", "known_error": "On magnetic metals in our tests, it missed measured formation enthalpies by 0.08 eV per atom and volumes by 2% on average. Its competing phases and elements may have used any of our builds. Put on one zero, their energies agreed within 0.13 meV per atom in nine of ten, but about one magnetic run in fifty ended in another state."}, "notes": ["A learned potential took the relaxation's first steps, and DFT finished it. No distortion of lower symmetry was looked for, except any that an order of spins or orbitals brings, so the crystal may be unstable against one.", "The hull is built from a list of measured and predicted phases of these elements, in the same method. Most of those were relaxed by a learned potential and then loosely by DFT, which in a few left the potential's cell as it was.", "In our tests the cohesive energies of 22 transition metals missed by 0.4 eV per atom on average, and a compound carries its elements' errors in proportion.", "The states at the Fermi level are averaged over about 0.1 eV.", "A label such as Al1 counts that element's sites, in the structure's order.", "The formation energy is relative to ferromagnetic bcc Fe, fcc Ag and fcc Al.", "Our list of phases has no other structure of this formula, so none was compared.", "r²SCAN puts the magnetic metals Cr, Fe and Co too low in energy beside many of their compounds, so one that has been made can seem unstable, most of all where that element is among its competing phases. In our tests, the formation energies of CoSb, Co₂P, Zr₂Co, HfCo₂, FeGe, FeSi and Cr₃Si lay about 0.1 to 0.2 eV per atom above measured ones, but those of Pt's alloys with Cr or Fe (CrPt₃, FePt, FePt₃ and Fe₃Pt) lay about as far below.", "r²SCAN can give a metal moments that are too large, or that the real one lacks, and can choose the wrong order."], "values": {"formation_energy_eV_per_atom": -0.146, "energy_above_hull_meV_per_atom": 66, "cohesive_energy_eV_per_atom": 3.98, "band_gap_eV": 0.0, "states_at_fermi_level_per_eV_per_atom": 0.48, "unenhanced_sommerfeld_coefficient_mJ_per_K2_per_mol_of_atoms": 1.13, "density_g_per_cm3": 6.2, "volume_Å3_per_atom": 13.41, "magnetic_order": "antiferromagnetic", "kind_of_order_is_decided_in_this_method": true, "net_moment_μB_per_formula_unit": 0.0, "dimensions_of_bonding": 3, "is_polar": false, "nearest_neighbours_Å": {"Fe–Al": 2.45, "Ag–Al": 2.81}, "neighbours": {"Fe": "8 Al (4 at 2.45 and 4 at 2.54 Å) and 5 Fe (1 at 2.93 and 4 at 2.94 Å)", "Ag": "8 Al at 2.81 Å and 4 Ag at 2.94 Å", "Al1": "8 Fe at 2.54 Å and 6 Al (2 at 2.76 and 4 at 2.94 Å)", "Al2": "4 Fe at 2.45 Å, 5 Al (1 at 2.76 and 4 at 2.94 Å) and 4 Ag at 2.81 Å"}, "shortest_distances_of_other_pairs_Å": {"Fe–Ag": 3.19}, "lowest_mixture_of_other_formulas": [{"formula": "Fe3Al4", "space_group": "C2/m", "share_of_atoms": 0.729, "formation_energy_eV_per_atom": -0.251, "structure_is_by_analogy": true}, {"formula": "Ag4Al", "space_group": "P2_13", "share_of_atoms": 0.208, "formation_energy_eV_per_atom": -0.062, "structure_is_by_analogy": true}, {"formula": "FeAl2", "space_group": "I4/mmm", "share_of_atoms": 0.062, "formation_energy_eV_per_atom": -0.251, "structure_is_by_analogy": true}], "energy_above_that_mixture_meV_per_atom": 66}, "structure": {"cell": {"a": 2.941, "c": 9.306}, "sites": [["Fe", "2g", 0, 0, 0.3427], ["Ag", "1a", 0, 0, 0], ["Al", "1d", 0.5, 0.5, 0.5], ["Al", "2h", 0.5, 0.5, 0.203]], "relaxed_in": "r²SCAN", "before_relaxation": {"source": "a calculated one from the Alexandria database", "space_group": "P4/mmm", "cell": {"a": 2.888, "c": 9.628}, "sites": [["Fe", "2g", 0, 0, 0.3496], ["Ag", "1a", 0, 0, 0], ["Al", "1d", 0.5, 0.5, 0.5], ["Al", "2h", 0.5, 0.5, 0.209]]}}, "run_times": {"relaxation_and_ground_state": ["The learned potential PET-OMat, first guess at the structure, which DFT may not use (6 atoms): 9 s on 4 vCPUs (AMD EPYC).", "r²SCAN single point, 32 runs: from 10 s (6 atoms, 392 k-points, light settings) to 1.9 min (12 atoms, 200 k-points, spin-polarised, light settings) on 4 vCPUs (Intel Xeon), summing to 12 min.", "r²SCAN single point, 3 runs (spin-polarised): from 8 s (12 atoms, 576 k-points) to 29 s (24 atoms, 108 k-points, light settings) on 16 vCPUs, summing to 46 s.", "r²SCAN relaxation, 7 runs (spin-polarised): from 11 s (6 atoms, 432 k-points, 10 steps) to 35 s (12 atoms, 264 k-points, 10 steps) on 16 vCPUs (Intel Xeon), summing to 2.2 min.", "r²SCAN relaxation (6 atoms, 432 k-points, spin-polarised, 2 steps): 17 s on 4 vCPUs (Intel Xeon).", "r²SCAN single point with band energies (12 atoms, 576 k-points, bands at 144 k-points, spin-polarised): 16 s on 16 vCPUs (Intel Xeon).", "Together these used 1.7 vCPU-hours."]}}